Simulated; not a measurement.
{"formula": "Mg3Pd3AgZn2", "space_group": "P-62m", "property": "plasma frequency and Fermi velocity", "method": {"name": "r²SCAN", "program": "The DFT code and BoltzTraP2 26.3.1", "known_error": "In our tests on 28 metals, its plasma frequencies missed the measured ones by 13% in the median and were mostly too high, most of all in the magnets Fe and FeSn, at 1.7 and 2.6 times the measured."}, "notes": ["BoltzTraP2 interpolated the bands from 144 irreducible k-points. The sums over the Fermi surface are at 300 K, without spin–orbit coupling. The plasma frequency is Drude's, unscreened. All electrons are taken to have one mean free path λ, which isn't calculated. Correlations that make electrons heavier are left out."], "values": {"plasma_frequency_eV": 5.88, "rms_fermi_velocity_1e5_m_per_s": 8.22, "resistivity_times_mean_free_path_1e-16_ohm_m2": 12.9, "lowest_plasma_frequency_eV": 5.51, "highest_plasma_frequency_eV": 6.06, "resistivity_times_mean_free_path_along_best_axis_1e-16_ohm_m2": 12.1, "resistivity_times_mean_free_path_along_worst_axis_1e-16_ohm_m2": 13.3}, "structure": {"cell": {"a": 7.515, "c": 2.881}, "sites": [["Mg", "3f", 0.3002, 0, 0], ["Pd", "3g", 0.6183, 0, 0.5], ["Ag", "1b", 0, 0, 0.5], ["Zn", "2c", "1/3", "2/3", 0]], "relaxed_in": "r²SCAN", "starting_structure": "a calculated one from the Alexandria database"}, "ground_state": {"method": "r²SCAN", "program": "dft", "energy_above_hull_meV_per_atom": 104, "magnetic_order": "none"}, "notes_on_the_results": {"notes": ["The plasma frequency is 6.06 eV in the ab plane and 5.51 along c, with a root mean square of 5.88. On their own k-mesh, these sums have 0.31 states per eV and atom at the Fermi level.", "The resistivity times λ is 13.3 × 10⁻¹⁶ Ω m² in the ab plane and 12.1 along c, with a harmonic mean of 12.9."]}, "run_times": {"this_property": ["r²SCAN single point with band energies, 2 runs (9 atoms, 378 k-points): 17 s (bands at 63 k-points) and 37 s (bands at 144 k-points) on 4 vCPUs.", "r²SCAN single point with band energies (9 atoms, 378 k-points, bands at 320 k-points): 14 s on 16 vCPUs (AMD EPYC).", "BoltzTraP2, band interpolation and Boltzmann transport, 2 runs (9 atoms, 8 bands): 14 s (144 irreducible k-points) and 16 s (63 irreducible k-points) on 4 vCPUs (AMD EPYC).", "Together these used 9.3 vCPU-minutes."]}}